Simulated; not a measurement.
{"formula": "GdScS3", "space_group": "Pnma", "property": "relaxed structure and ground state", "method": {"name": "PBE", "program": "VASP 6.6.1", "in_general": "The crystal is relaxed with density functional theory in VASP, a plane-wave PAW code, using PBE, a GGA functional, with spin. DFT starts from a learned potential's guess (PET-MAD or PET-OMat) where that lies near the starting structure, and from the starting structure too where the guess goes far. A few collinear magnetic orders are tried wherever a moment survives, and the relaxation keeps the starting symmetry unless such an order lowers it. All this is at 0 K, for perfectly ordered crystals, without zero-point energy, spin–orbit coupling, a Hubbard U or long-range dispersion forces. VASP gives the energies, forces and stresses, and our own optimiser moves the atoms and the cell, with the stress corrected for the finite cutoff."}, "caution": "Some of these results are doubtful; see the notes after them.", "values": {"volume_Å3_per_atom": 21.71, "density_g_per_cm3": 4.56, "formation_energy_eV_per_atom": -2.014, "band_gap_eV": 1.16, "least_direct_gap_eV": 1.16, "magnetic_order": "antiferromagnetic", "net_spin_moment_μB_per_formula_unit": 0.0, "largest_atomic_spin_moment_μB": 6.89}, "structure": {"cell": {"a": 7.068, "b": 9.552, "c": 6.43}, "sites": [["Gd", "4c", 0.1001, 0.25, 0.4602], ["Sc", "4a", 0, 0, 0], ["S", "4c", 0.4552, 0.25, 0.6395], ["S", "8d", 0.1857, 0.5686, 0.6774]], "relaxed_in": "PBE", "starting_structure": "a measured one from the Crystallography Open Database", "before_relaxation": {"space_group": "Pnma", "cell": {"a": 7.036, "b": 9.457, "c": 6.383}, "sites": [["Gd", "4c", 0.0985, 0.25, 0.4626], ["Sc", "4a", 0, 0, 0], ["S", "4c", 0.4553, 0.25, 0.6385], ["S", "8d", 0.1849, 0.5669, 0.6752]]}}, "measured": ["Measured at an unlisted temperature: a = 7.036 Å, b = 9.457 Å and c = 6.383 Å (Jin et al., Journal of Solid State Chemistry 182, 1075, 2009; COD 1528608). The relaxed volume is 2.2% larger. In the measured cell, the relaxed fractional coordinates put every atom within 0.03 Å of its measured place."], "notes_on_the_results": {"notes": ["Relaxed GdScS₃: space group Pnma, 20 atoms in the primitive cell, 21.71 Å³ per atom, 4.56 g/cm³", "Neighbours: Gd has 8 S (6 at 2.76 to 2.93 and 2 at 3.40 Å) [1 more S at 3.99 Å]. Sc has 6 S (2 at 2.54, 2 at 2.57 and 2 at 2.58 Å) [ScS₆ octahedron]. S1 has 2 Sc at 2.57 Å and 2 Gd at 2.76 and 2.77 Å. S2 has 2 Sc at 2.54 and 2.58 Å and 3 Gd (1 at 2.80, 1 at 2.93 and 1 at 3.40 Å). The shortest Gd–Sc distance is 3.71 Å.", "Formation energy: −2.014 eV per atom, from hcp Gd (space group P6_3/mmc, antiferromagnetic in PBE, unlike the real metal), hcp Sc (space group P6_3/mmc) and orthorhombic S₈ (space group Fddd).", "Magnetism: undecided, since the lowest states are too close to rank with confidence. One has a net moment of 3.5 μB per formula unit, and the results here are for another, which is antiferromagnetic, with no net moment. Spins are opposed in all of the Gd–Gd pairs at 4.45 Å and in all at 5.01 Å. The spins form alternating (011) layers, 2.2 to 3.1 Å apart. The pairs that S bridges at over 140° are Gd–S–Gd at 6.14 Å (151°), all parallel. The moments within atomic spheres, whose radii are about 0.4 of each atom's shortest bond and so grow with it, are Gd ±6.89 μB.", "This is the lowest state found from 13 collinear starts. On the structure relaxed from parallel spins, rougher runs with fewer k-points give the states these energies in meV per Gd, by the share of Gd–Gd pairs that are opposed: all at 4.45 Å, half at 5.01 Å, all at 5.14 Å and half at 6.14 Å, −1.1; this order (all at 4.45 Å, all at 5.01 Å, all at 5.14 Å and none at 6.14 Å), −1.0; all at 4.45 Å, none at 5.01 Å, all at 5.14 Å and all at 6.14 Å, −1.0; half at 4.45 Å, none at 5.01 Å, half at 5.14 Å and half at 6.14 Å, −1.0; parallel, 0. With the full k-points, and relaxed only where that promised a gain, this state lies 0.9 meV per Gd below parallel spins. This order promised next to none, so its structure is the one to which the parallel start relaxed. The order that is lowest in the list has no final run to set against this one, so the pattern of the opposed spins is in doubt. The gap depends on the order: in PBE and on the same k-points, the other state, with a net moment of 3.5 μB per formula unit, has a gap that is 0.06 eV narrower. In the rougher runs, an opposed order at −1.0 meV per Gd has a gap in PBE that is 0.12 eV wider than parallel spins'. The list leaves out further states, from −0.9 up.", "Band gap (PBE): 1.16 eV, direct, at Γ."], "on_the_method": {"caveats": ["This order promised next to none, so its structure is the one to which the parallel start relaxed. The order that is lowest in the list has no final run to set against this one, so the pattern of the opposed spins is in doubt."]}}, "run_times": {"this_calculation": ["VASP, PBE single point, 21 runs (spin-polarised): from 98 s (20 atoms, 18 k-points, light settings) to 8.5 min (40 atoms, 8 k-points, light settings) on 32 vCPUs, summing to 93 min.", "The learned potential PET-OMat, finite-difference Hessian to precondition DFT's relaxation (20 atoms): 11 s on 4 vCPUs (AMD EPYC).", "VASP, PBE relaxation (20 atoms, 18 k-points, spin-polarised, 2 steps): 9.9 min on 32 vCPUs (AMD EPYC).", "VASP, PBE single point with band energies (20 atoms, 72 k-points, bands at 72 k-points, spin-polarised): 18 min on 32 vCPUs (AMD EPYC).", "Together these used 65 vCPU-hours."]}}